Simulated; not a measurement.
{"formula": "Cu2WO4", "space_group": "P-1", "property": "point defect", "of": {"defect": "interstitial H"}, "method": {"name": "HSE06 supercell at one k-point, with the atoms held where r²SCAN left them after a search in PBEsol, and corrected for its size", "program": "VASP 6.6.1, with our DFT code for the band gap and the permittivities, and pydefect 0.10.1 for the correction", "known_error": "This sort of defect wasn't checked systematically, but donors' levels deeper than 0.1 eV were 0.3 eV from measured ones on average, and anion vacancies' 0.5 eV."}, "notes": ["Charges from +1 to −1 were calculated, in a supercell of 84 atoms whose images lie 10.1 Å apart. There, at one mean-value k-point, away from Γ, VASP relaxed twelve defect structures with PBEsol, and then, with r²SCAN, the best at each charge that the defect held. A relaxation stops, often at its first step in the second functional, once it is predicted to gain under 4 meV more in the first or 8 meV in the second, and that gain is counted. One that runs out of steps may have up to 50 meV left. The size correction (after Kumagai and Oba) uses a static permittivity of 10.8 to 12.5 by axis.", "Only its likeliest places were calculated, so a lower one may have been missed. Only the nearest neighbours are listed, so longer bonds may be left out.", "The remaining notes are on the crystal's structure and ground state.", "r²SCAN binds monovalent Cu in oxides too weakly against divalent Cu and the metal, by about 0.1 eV for each Cu atom in our test against measurement. So it makes Cu₂O unstable against CuO and Cu, though the real one is stable.", "r²SCAN puts Cu's and Ag's filled d levels too high, so such a compound's gap is typically 0.8 to 1.5 eV too narrow, and can close."], "caution": "The crystal's structure or ground state is in some doubt; see the notes after the results.", "values": {"host_band_gap_eV": 2.34, "stable_charges": [1, 0, -1], "transition_levels": [{"charges": "+1/0", "above_valence_band_eV": 1.2, "below_conduction_band_eV": 1.14}, {"charges": "0/-1", "above_valence_band_eV": 2.02, "below_conduction_band_eV": 0.32}]}, "structure": {"cell": {"a": 5.861, "b": 7.89, "c": 8.142, "alpha": 110.19, "beta": 95.1, "gamma": 93}, "sites": [["Cu", "1a", 0, 0, 0], ["Cu", "1b", 0, 0, 0.5], ["Cu", "2i", 0.1283, 0.3617, 0.0481], ["Cu", "2i", 0.143, 0.2423, 0.3368], ["Cu", "2i", 0.2193, 0.7041, 0.4013], ["W", "2i", 0.3475, 0.638, 0.7747], ["W", "2i", 0.4913, 0.072, 0.8201], ["O", "2i", 0.1341, 0.6645, 0.6025], ["O", "2i", 0.1389, 0.5415, 0.8754], ["O", "2i", 0.2493, 0.0652, 0.6696], ["O", "2i", 0.2801, 0.8215, 0.2472], ["O", "2i", 0.2921, 0.9226, 0.9488], ["O", "2i", 0.4196, 0.2871, 0.0086], ["O", "2i", 0.4342, 0.1735, 0.2867], ["O", "2i", 0.489, 0.4536, 0.658]], "relaxed_in": "r²SCAN", "starting_structure": "a calculated one from the Materials Project"}, "ground_state": {"method": "r²SCAN", "program": "our DFT code", "energy_above_hull_meV_per_atom": 54, "magnetic_order": "none"}, "notes_on_the_results": {"notes": ["VASP then ran HSE06 on three of the defect's structures and on the perfect cell, with the atoms held. Those are the states that were stable in r²SCAN or might become so, and the hybrid hasn't tested any other charge. The valence-band top is the perfect cell's highest level, moved by r²SCAN's step from its k-point to the true top, and the gap of 2.3 eV is HSE06's by our DFT code. These values leave out spin–orbit coupling, which narrows the ground state's gap by 0.05 eV.", "As the Fermi level rises through the gap, the defect's charge goes from +1 to 0, then −1. (+1/0) lies 1.20 eV above the valence-band top and 1.14 eV below the conduction-band bottom. (0/−1) lies 2.02 eV above the valence-band top and 0.32 eV below the conduction-band bottom.", "Counting from the valence-band top, the study from r²SCAN's energies, in the same gap, has (+1/0) at 1.44 eV; (0/−1) at 1.61 eV.", "At a charge of +1, it has 1 O at 1.01 Å. At a charge of 0, with one unpaired electron and 82% of the atoms' spin on one W, it has 1 O at 0.99 Å. At a charge of −1, it has 2 Cu at 1.63 to 1.66 Å.", "The remaining notes are on the crystal's structure and ground state.", "Learned potentials relaxed some other structures of this formula and put them higher, and DFT didn't calculate them, so one may still be lower."]}, "run_times": {"this_property": ["Our DFT code, r²SCAN single point (28 atoms, 36 k-points): 11 s on 16 vCPUs (AMD EPYC).", "Our DFT code, HSE06 single point with band energies (28 atoms, 48 k-points, bands at 4 k-points): 4.4 min on 32 vCPUs (AMD EPYC).", "Our DFT code, r²SCAN single point with band energies (28 atoms, 60 k-points, bands at 4 k-points): 11 s on 16 vCPUs (AMD EPYC).", "Our DFT code, r²SCAN DFPT Γ-point phonons, permittivity and Born charges with their ground state (28 atoms, 72 k-points, further k-points of its own for the field's response): 3.0 min on 16 vCPUs (AMD EPYC).", "pydefect, finite-size charge corrections, 14 runs: 2 to 3 s each on 4 vCPUs, summing to 31 s.", "Its runs, timed or not, include those on the perfect crystal, and the semilocal search for the defect's structures."]}}